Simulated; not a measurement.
{"formula": "LaC2", "space_group": "I4/mmm", "property": "relaxed structure and ground state", "method": {"name": "PBE+D3", "program": "dft", "in_general": "The crystal is relaxed with density functional theory in a plane-wave PAW code, using PBE+D3, with spin. That is PBE, a GGA functional, with the D3(BJ) correction for dispersion forces. DFT starts from a learned potential's guess (PET-MAD or PET-OMat) where that lies near the starting structure, and from the starting structure too where the guess goes far. A few collinear magnetic orders are tried wherever a moment survives, and the relaxation keeps the starting symmetry unless such an order lowers it. All this is at 0 K, for perfectly ordered crystals, without zero-point energy, spin–orbit coupling or a Hubbard U."}, "structure": {"cell": {"a": 3.912, "c": 6.542}, "sites": [["La", "2a", 0, 0, 0], ["C", "4e", 0, 0, 0.4011]], "relaxed_in": "PBE+D3", "starting_structure": "a measured one from the Crystallography Open Database", "before_relaxation": {"space_group": "I4/mmm", "cell": {"a": 3.934, "c": 6.572}, "sites": [["La", "2a", 0, 0, 0], ["C", "4e", 0, 0, 0.403]]}}, "values": {"volume_Å3_per_atom": 16.69, "density_g_per_cm3": 5.4, "formation_energy_eV_per_atom": -0.162, "band_gap_eV": 0.0, "magnetic_order": "none"}, "measured": ["Measured at an unlisted temperature: a = 3.934 Å and c = 6.572 Å (Atoji et al., Journal of the American Chemical Society 80, 1804, 1958; COD 4124622). The relaxed volume is 1.6% smaller. In the measured cell, the relaxed fractional coordinates put every atom within 0.02 Å of its measured place."], "notes_on_the_results": {"notes": ["Relaxed LaC₂: space group I4/mmm, 3 atoms in the primitive cell, 16.69 Å³ per atom, 5.40 g/cm³", "Neighbours: La has 10 C (2 at 2.62 and 8 at 2.84 Å) and 4 La at 3.91 Å. C has 1 C at 1.29 Å and 5 La (1 at 2.62 and 4 at 2.84 Å).", "Formation energy: −0.162 eV per atom, from double hcp La (space group P6_3/mmc) and graphite (space group P6_3/mmc).", "Magnetism: no moments. No lower state came from starting with parallel spins.", "Band gap (PBE+D3): none, so it is a metal. The density of states at the Fermi level, averaged over about 0.1 eV, is 0.34 per eV per atom."]}, "run_times": {"this_calculation": ["PBE+D3 single point, 4 runs (3 atoms): from 2 s (200 k-points, spin-polarised) to 3 s (9×9×9 k-mesh, spin-polarised, light settings) on 4 vCPUs (AMD EPYC), summing to 10 s.", "PBE+D3 relaxation, 2 runs (3 atoms): 5 s (800 k-points, 6 steps) and 8 s (4,500 k-points, 5 steps) on 4 vCPUs.", "PBE+D3 single point with band energies (3 atoms, 800 k-points, bands at 349 k-points): 4 s on 4 vCPUs (AMD EPYC).", "s-dftd3, D3 dispersion energies at several volumes (3 atoms): 2 s on 4 vCPUs (Intel Xeon).", "Together these used 1.9 vCPU-minutes."]}}